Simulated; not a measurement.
{"formula": "InAsSe", "space_group": "Pnma", "property": "surface energy and band edges", "of": {"face": "(0 0 1)", "termination": "Se, with In at 0.76 Å beneath it as cut"}, "method": {"name": "r²SCAN+rVV10 on a slab, with HSE06 for the band edges that are marked so", "program": "dft", "known_error": "In our tests on ten faces, ionisation energies were on average 0.4 eV off in HSE06 and 0.8 in r²SCAN, and up to 1.1 and 1.7 too low (MgO), and seven faces' affinities 0.3 and 0.4 eV off on average, and up to 0.9 and 1.2; the surface energy is untested."}, "notes": ["Layers, chains or molecules can stay where the learned potential left them, with forces under the limit, so the outer atoms' moves are unsure.", "The cut breaks no bond between nearest neighbours.", "The slab is bare and stoichiometric. A learned potential (PET-OMat) chose its cut and starting positions, from which r²SCAN+rVV10 relaxed it, with its middle held. A reconstruction may have been missed."], "caution": "The crystal's structure or ground state is in some doubt; see the notes after the results.", "values": {"surface_energy_J_per_m2": 0.19, "cleavage_energy_meV_per_A2": 24.1, "ionisation_energy_eV": 5.27, "electron_affinity_eV": 4.36, "ionisation_energy_hse06_eV": 5.43, "electron_affinity_hse06_eV": 4.17, "gap_at_face_eV": 0.91, "tensile_surface_stress_averaged_over_directions_N_per_m": 0.0, "outer_atoms_move_out_from_slab_middle_A": {"Se": 0.01}}, "structure": {"cell": {"a": 7.496, "b": 3.895, "c": 11.003}, "sites": [["In", "4c", 0.1605, 0.25, 0.0845], ["As", "4c", 0.0074, 0.25, 0.4242], ["Se", "4c", 0.0491, 0.25, 0.8461]], "relaxed_in": "r²SCAN+rVV10", "starting_structure": "a calculated one from the Alexandria database", "slab": {"atoms": 24, "thickness_A": 22.0, "surface_cell": {"a": 3.9, "b": 7.5, "gamma": 90.0}}}, "ground_state": {"method": "r²SCAN+rVV10", "program": "dft", "energy_above_hull_meV_per_atom": 41, "magnetic_order": "none"}, "notes_on_the_results": {"notes": ["The remaining notes are on the crystal's structure and ground state.", "At its size, the gap in r²SCAN+rVV10 is typically 20 to 40% too narrow, by our tests, and can be under half the real one."]}, "run_times": {"this_property": ["The learned potential PET-OMat, first guess at the structure, which DFT may not use (12 atoms): 8 s on 4 vCPUs (Intel Xeon).", "The learned potential PET-OMat, screening and relaxations of candidate slabs (at most 128 atoms, 14 faces): 6.8 min on 16 vCPUs (AMD EPYC).", "r²SCAN+rVV10 relaxation in a fixed cell (12 atoms, 18 k-points, cell with vacuum, 4 steps): 45 s on 4 vCPUs (Intel Xeon 6975P-C).", "r²SCAN+rVV10 relaxation in a fixed cell (24 atoms, 18 k-points, cell with vacuum, 7 steps): 42 s on 16 vCPUs (AMD EPYC).", "r²SCAN+rVV10 single point, 3 runs: from 14 s (12 atoms, 128 k-points) to 95 s (24 atoms, 32 k-points, cell with vacuum) on 4 vCPUs, summing to 2.4 min.", "r²SCAN+rVV10 single point with band energies, 2 runs: 10 s (12 atoms, 72 k-points, bands at 1 k-point) and 2.4 min (24 atoms, 32 k-points, bands at 26 k-points, cell with vacuum) on 4 vCPUs (Intel Xeon 6975P-C).", "HSE06 single point with band energies (12 atoms, 48 k-points, bands at 1 k-point): 33 s on 16 vCPUs (AMD EPYC).", "r²SCAN+rVV10 single point with band energies (12 atoms, 48 k-points, bands at 1 k-point): 17 s on 4 vCPUs (AMD EPYC).", "r²SCAN+rVV10 single point (12 atoms, 15 k-points, cell with vacuum): 18 s on 4 vCPUs (AMD EPYC).", "HSE06 single point (12 atoms, 15 k-points, cell with vacuum): 28 s on 16 vCPUs (AMD EPYC).", "Together these used 2.7 vCPU-hours."]}}